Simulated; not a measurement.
{"formula": "BaZnAs2", "space_group": "Cmcm", "property": "orbital make-up of the electronic states", "method": {"name": "r²SCAN+rVV10, with Löwdin's projections of the states", "program": "our DFT code", "known_error": "In our tests on 61 crystals, our DFT code and VASP agreed within 0.05 eV on a centre and 1 point on a share nine times in ten, but another choice of orbitals often changes a share by 10 to 60% of itself, and typically moves a centre by 0.1 eV, or by 0.3 for an early metal's d and 0.7 for a metal's p."}, "notes": ["Our DFT code projects the states on free atoms' orbitals, made orthogonal by Löwdin's method, and our own script averages over energy, so counts and shares are approximate.", "A shell's centre is the mean energy of the middle 80% of its filled states, over all its element's atoms, and its marks are the means around their 10% and 90% points. Its count includes its share of the bonds, so a formally empty shell has one too.", "In our tests against measurement (in arXiv:1505.05245 and arXiv:2007.11150), r²SCAN put the d states of Zn and Cd 1.6 to 3.2 eV too high.", "Energies are from the Fermi level, and states are counted down to −17 eV. A shell may have gaps between its marks, so its centre is a mean and needn't be a level. Weight in a distant band can pull a mark far out, and the centre too.", "Densities of states are of both spins, and are converged to about 5%, except beside narrow peaks and in dips. Those at the Fermi level are averaged over about 0.1 eV, so beside a steep edge they take in its tail.", "The rest of the states lies in shells that aren't named, such as most elements' outer s, or in no orbital, as between the atoms. Most metals' empty p shells aren't projected on, so their neighbours' counts and shares take in part of that weight.", "The empty d shell of Ba is projected on for the shares, and not for the counts.", "The d shell of Ba is wide enough to take in part of the neighbours' states, so its weight at the Fermi level can be too high.", "These states are calculated without spin–orbit coupling, which would split Ba 5p."], "caution": "The crystal's structure or ground state is in some doubt; see the notes after the results.", "values": {"filled_shells": {"Ba 5p": {"electrons_per_atom": 6.0, "centre_eV": -13.79, "lower_mark_eV": -14.2, "upper_mark_eV": -12.6}, "Zn 3d": {"electrons_per_atom": 10.0, "centre_eV": -7.67, "lower_mark_eV": -7.8, "upper_mark_eV": -7.4}, "As 4s": {"electrons_per_atom": 1.8, "centre_eV": -10.83, "lower_mark_eV": -13.0, "upper_mark_eV": -5.9}, "As 4p": {"electrons_per_atom": 4.3, "centre_eV": -2.92, "lower_mark_eV": -6.7, "upper_mark_eV": -0.9}}, "states_at_the_fermi_level_per_eV_per_atom": 0.24, "mean_states_per_eV_per_atom_in_ranges_from_the_fermi_level": {"−1.5 to 0 eV": 0.34, "−0.3 to 0 eV": 0.24, "0 to 0.3 eV": 0.25, "0 to 1.5 eV": 0.3}, "shares_at_the_fermi_level_percent": {"As 4p": 71, "Ba 5d": 10, "As 4s": 5, "Zn 3d": 1, "the rest": 12}, "states_at_the_fermi_level_per_eV_per_atom_of_its_element": {"Ba 5d": 0.099, "Zn 3d": 0.011, "As 4s": 0.026, "As 4p": 0.34}}, "structure": {"cell": {"a": 4.824, "b": 16.587, "c": 4.816}, "sites": [["Ba", "4c", 0, 0.1047, 0.25], ["Zn", "4c", 0, 0.3159, 0.25], ["As", "4c", 0, 0.4678, 0.25], ["As", "4c", 0, 0.7488, 0.25]], "relaxed_in": "r²SCAN+rVV10", "starting_structure": "a calculated one from the Open Quantum Materials Database"}, "ground_state": {"method": "r²SCAN+rVV10", "program": "our DFT code", "energy_above_hull_meV_per_atom": 89, "magnetic_order": "none"}, "notes_on_the_results": {"notes": ["Within 1.5 eV of the Fermi level the density of states, per eV and atom and averaged over about 0.1 eV, is highest (0.48) at −1.25 eV. Within 1.5 eV of the Fermi level it is lowest (0.23) at −0.10 eV.", "The remaining notes are on the crystal's structure and ground state.", "Another structure of this formula, one built by analogy with a form of BaZnBi₂, in space group I4/mmm, lies 30 meV per atom below the crystal."]}, "run_times": {"this_property": ["Our DFT code, r²SCAN+rVV10 single point with density of states, 2 runs (8 atoms, 8×8×8 k-mesh, 14×14×14 k-mesh for the density of states): 47 to 57 s each on 16 vCPUs (Intel Xeon).", "Of these, the runs added for the analysis of the shells (methods run: r²SCAN+rVV10) used 15 vCPU-minutes.", "Of these, the runs added for the analysis of the Fermi level (methods run: r²SCAN+rVV10) used 13 vCPU-minutes.", "A calculation may also rest on runs that weren't added for it."]}}